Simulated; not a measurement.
{"formula": "PdV4S8", "space_group": "P6_3/mmc", "property": "relaxed structure and formation energy", "method": {"name": "r²SCAN", "program": "dft", "known_error": "On magnetic metals in our tests, it missed measured formation enthalpies by 0.08 eV per atom and volumes by 2% on average. Its competing phases and elements may have used any of our builds. Put on one zero, their energies agreed within 0.13 meV per atom in nine of ten, but about one magnetic run in fifty ended in another state."}, "notes": ["A learned potential took the relaxation's first steps, and DFT finished it. No distortion of lower symmetry was looked for, except any that an order of spins or orbitals brings, so the crystal may be unstable against one.", "The hull is built from a list of measured and predicted phases of these elements, in the same method. Most of those were relaxed by a learned potential and then loosely by DFT, which in a few left the potential's cell as it was.", "In our tests the cohesive energies of 22 transition metals missed by 0.4 eV per atom on average, and a compound carries its elements' errors in proportion.", "The states at the Fermi level are averaged over about 0.1 eV.", "A label such as V1 counts that element's sites, in the structure's order.", "The formation energy is relative to fcc Pd (ferromagnetic in r²SCAN, unlike the real metal; the moments lower that metal by about 10 meV per Pd atom), bcc V and orthorhombic S₈.", "Without a U, r²SCAN can turn an insulating sulfide or selenide with moments into a metal, as r²SCAN did GaV₄S₈ in our tests, though most such metals had no gap in HSE06 either.", "r²SCAN can give a metal moments that are too large, or that the real one lacks, and can choose the wrong order."], "structure": {"cell": {"a": 6.419, "c": 12.128}, "sites": [["Pd", "2a", 0, 0, 0], ["V", "2b", 0, 0, 0.25], ["V", "6h", 0.4904, 0.9808, 0.25], ["S", "4f", "1/3", "2/3", 0.124], ["S", "12k", 0.1682, 0.3364, 0.6326]], "relaxed_in": "r²SCAN", "before_relaxation": {"source": "a guess, made by putting other elements into a known structure and scaling its cell", "space_group": "P6_3/mmc", "cell": {"a": 6.491, "c": 11.601}, "sites": [["Pd", "2a", 0, 0, 0], ["V", "2b", 0, 0, 0.25], ["V", "6h", 0.4929, 0.9858, 0.25], ["S", "4f", "1/3", "2/3", 0.116], ["S", "12k", 0.1667, 0.3334, 0.6203]]}}, "values": {"formation_energy_eV_per_atom": -0.973, "energy_above_hull_meV_per_atom": 63, "cohesive_energy_eV_per_atom": 4.54, "band_gap_eV": 0.0, "states_at_fermi_level_per_eV_per_atom": 0.47, "unenhanced_sommerfeld_coefficient_mJ_per_K2_per_mol_of_atoms": 1.1, "density_g_per_cm3": 4.35, "volume_Å3_per_atom": 16.65, "magnetic_order": "antiferromagnetic", "kind_of_order_is_decided_in_this_method": true, "net_moment_μB_per_formula_unit": 0.0, "dimensions_of_bonding": 3, "is_polar": false, "nearest_neighbours_Å": {"V–S": 2.32, "Pd–S": 2.47}, "neighbours": {"Pd": "6 S at 2.47 Å and 2 V at 3.03 Å [PdS₆ octahedron, angles 82 to 98°]", "V1": "6 S at 2.35 Å, 2 Pd at 3.03 Å and 6 V at 3.21 Å [VS₆ trigonal prism]", "V2": "6 S (2 at 2.32 and 4 at 2.38 Å) and 4 V (2 at 3.02 and 2 at 3.21 Å) [VS₆ trigonal prism]", "S1": "3 V at 2.32 Å", "S2": "3 V (1 at 2.35 and 2 at 2.38 Å) and 1 Pd at 2.47 Å"}, "lowest_mixture_of_other_formulas": [{"formula": "V5S8", "space_group": "C2/m", "share_of_atoms": 0.8, "formation_energy_eV_per_atom": -1.2, "structure_is_from": "the Materials Project"}, {"formula": "PdS2", "space_group": "Pbca", "share_of_atoms": 0.139, "formation_energy_eV_per_atom": -0.344, "structure_is_from": "the Materials Project"}, {"formula": "PdS", "space_group": "P4_2/m", "share_of_atoms": 0.061, "formation_energy_eV_per_atom": -0.467, "structure_is_from": "the Materials Project"}], "energy_above_that_mixture_meV_per_atom": 63}, "notes_on_the_results": {"notes": ["Through its 6 S, Pd shares faces with 2 V, and corners with 12 V. Through its 6 S, V1 shares faces with 2 Pd, and edges with 6 V. Through its 6 S, V2 shares edges with 6 V, and corners with 4 Pd.", "Another structure of this formula, one built by analogy in space group P-1, lies 32 meV per atom below the crystal. That structure has a formation energy of −1.005 eV per atom and 17.4 Å³ per atom, and is listed with 13 atoms in its primitive cell. On its own mesh of k-points, that structure's gap is zero in r²SCAN (a full calculation may find another magnetic order, and a gap that differs by about 1 eV)."]}, "run_times": {"relaxation_and_ground_state": ["The learned potential PET-OMat, first guess at the structure, which DFT may not use (26 atoms): 9 s on 4 vCPUs (AMD EPYC).", "r²SCAN single point, 2 runs (26 atoms): 24 s (144 k-points, light settings) and 63 s (32 k-points, spin-polarised) on 4 vCPUs (Intel Xeon).", "r²SCAN single point, 41 runs (spin-polarised): from 7 s (26 atoms, 75 k-points, light settings) to 1.8 min (26 atoms, 144 k-points, light settings) on 16 vCPUs, summing to 30 min.", "r²SCAN relaxation, 2 runs (26 atoms, spin-polarised): 28 s (108 k-points, 6 steps) and 33 s (256 k-points, 4 steps) on 16 vCPUs.", "r²SCAN single point with band energies (26 atoms, 256 k-points, bands at 64 k-points, spin-polarised): 41 s on 16 vCPUs (AMD EPYC).", "Together these used 8.6 vCPU-hours."]}}